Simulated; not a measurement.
{"formula": "FeSb2O3Br2", "space_group": "P-1", "property": "Bader charges", "method": {"name": "r²SCAN+U+rVV10 (U = 2.5 eV on Fe), with Bader's analysis of the density", "program": "our DFT code", "known_error": "In our tests on over 100 crystals, our DFT code's and VASP's mean charges of an element differed by 0.01 e in the median, and by about 0.3 e at most, in perchlorates, where our DFT code's match a calculation with all the electrons."}, "notes": ["Sites are numbered by element in the order of the structure's list, and are given only where an element's atoms differ by 0.05 e or more.", "A Bader charge is not an oxidation state: in a salt it's usually smaller, and in an alloy it also counts how the atoms share the space.", "Our own script averages the atoms' charges, and gives any maximum of the density on a bond between two like atoms of a non-metal or metalloid to those atoms.", "The values leave out spin–orbit coupling.", "The remaining notes are on the crystal's structure and ground state.", "In our tests on oxides, the gap in r²SCAN with a U missed measured ones by 0.5 eV on average, and was about as often too wide as too narrow.", "r²SCAN+U+rVV10 can choose the wrong magnetic order, or give one to a crystal that really has none."], "values": {"mean_charges_e": {"Fe": 1.43, "Sb": 1.87, "O": -1.31, "Br": -0.63}, "charges_of_unlike_sites_e": {"Br1": -0.66, "Br2": -0.59}, "mean_basin_volumes_Å3": {"Fe": 10.7, "Sb": 21.9, "O": 13.3, "Br": 35.0}}, "structure": {"cell": {"a": 5.359, "b": 8.002, "c": 7.822, "alpha": 89.14, "beta": 80.83, "gamma": 83.06}, "sites": [["Fe", "2i", 0.0198, 0.2873, 0.4789], ["Sb", "2i", 0.4016, 0.9761, 0.7002], ["Sb", "2i", 0.4321, 0.5284, 0.7094], ["O", "2i", 0.2721, 0.4644, 0.489], ["O", "2i", 0.2786, 0.7593, 0.6401], ["O", "2i", 0.2883, 0.0821, 0.4829], ["Br", "2i", 0.1545, 0.7784, 0.2046], ["Br", "2i", 0.2507, 0.292, 0.1282]], "relaxed_in": "r²SCAN+U+rVV10 (U = 2.5 eV on Fe)", "starting_structure": "a guess, made by putting other elements into another crystal's structure, and relaxing or resizing it with learned potentials"}, "ground_state": {"method": "r²SCAN+U+rVV10", "program": "our DFT code", "energy_above_hull_meV_per_atom": 0, "magnetic_order": "antiferromagnetic"}, "run_times": {"this_property": ["Our DFT code, r²SCAN+U+rVV10 single point with Bader charges (32 atoms, 72 k-points, spin-polarised): 2.3 min on 16 vCPUs (Intel Xeon)."]}}